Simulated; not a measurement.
{"property": "capture of carriers at a defect's level", "host": "α-Al₂O₃", "formula": "Al2O3", "space_group": "R-3c", "defect": "F on a site of O next to a vacancy of O", "symbol": "F_O–v_O", "level": "(+3/+2)", "method": "Every value is calculated by DFT, and not measured, in our plane-wave PAW DFT code. Each is under its method's name: the screened hybrid HSE06; DD-r²SCAN, which is r²SCAN with a share of 1/ε∞ = 0.322 of unscreened exact exchange; the middle-range hybrid HISS; or plain r²SCAN, whose gap is too narrow. The cell has 190 sites, on r²SCAN's lattice, with one mean-value k-point and smooth cutoffs centred on 510 eV (HSE06 and HISS) and 570 eV (DD-r²SCAN and r²SCAN). Each charge's start came from a search of many sites, shapes and spins in r²SCAN and HSE06, on an earlier build. HSE06 relaxed those starts. To find two states that a downhill path joins, one charge's structure is then given the other charge and relaxed. Each method relaxed both states at those spins, and followed each along the line through the minima, with closed shells kept unpolarised. Lower electronic states were searched for at both minima's structures, and not at the other points. The points take a looser SCF tolerance than the default, which moved a test's energy by under 0.2 meV. Where the carrier leaves its orbital on the defect, the difference of the two curves is extended as a straight line. Levels have Kumagai and Oba's correction (Phys. Rev. B 89, 195205), and count from that method's own band edges. The ions beyond the cell are added, as a second vibration that a point charge displaces, to the relaxation energies, Huang–Rhys factors, light, barriers and cross-sections. Cross-sections follow Alkauskas, Yan and Van de Walle (Phys. Rev. B 90, 075202), on each method's anharmonic curves. All take HSE06's electron–phonon coupling with the bands within 26 meV of the edge, uncorrected for the cell's charge, and a point charge's Sommerfeld factor at HSE06's harmonic mean mass. That analysis is by our own code. There is no spin–orbit coupling, dispersion term, vibrational entropy or narrowing of the gap by vibrations.", "lab_check": {"result": "This kind missed most of the marks that were set before it was compared with measurements. Only its levels passed. The figures are HSE06's, mostly for Si, Ge and GaN, and no gate oxide or silicon nitride was checked.", "levels": "Passed in HSE06 and DD-r²SCAN, and missed in the other two. 55 of 57 were found, and missed by 0.13 eV on average (10% of the gap), and by up to 0.67. DD-r²SCAN's missed by 0.13, HISS's by 0.18 and r²SCAN's by 0.28. Differences within a host missed by 0.14 eV, which is 90% of their mean size, though those over 0.2 eV had the right sign in 93% of pairs. The only three in oxides (Ga₂O₃ and ZnO) were all about 0.4 eV too shallow (34 to 71% of their depth). HSE06's gaps of GaN and AlN are 8% too narrow, and the other hybrids' 5 to 16% too wide. Oxides' gaps may be further off.", "relaxation_energies": "Missed. 20 were too large by 0.17 eV on average (53% of the measured mean), as an offset and not a factor, and the other hybrids' were larger still. In GaN about 0.07 eV of that comes from how the measured ones are defined. Changes within a host were good to 28%, and those over 0.1 eV had the right sign in 96% of pairs. Ten phonon energies were 37% too low, largely as they leave out the ions beyond the cell.", "light": "Missed. All 16 energies were too low, by 0.45 eV on average (17%; DD-r²SCAN's missed by 12% and HISS's by 11%) and by up to 1.3 in ZnO, though changes over 0.2 eV within a host all had the right sign. Ten widths in GaN were within 11% on average, but their order was unreliable.", "cross_sections": "Missed badly. 30 of 44 got a value. The 16 that release under three times their relaxation energy were off by a median factor of 10, and by up to 10⁵. The other 14 were off by a median factor of about 6,000, and by up to 10¹⁰ or more, nearly all too low, as were all 7 at attractive centres.", "barriers": "Missed. The cross-sections' own had a value for only 11, which missed by 0.02 eV on average, or as much as their size. Of the 16 classical barriers on the curves, 8 were under 0.1 eV, and the rest were 0.12 to 2.3 eV. So a high barrier or a small cross-section here doesn't show that the real capture is slow."}, "known_error": "A random sample, of 69 levels of 25 defects, was repeated in HSE06 in a cell about twice as large, at one k-point. In gaps over 2 eV the levels moved by 0.3% of the gap on average, the relaxation energies by 1.5% of their mean and the barriers by 5% of theirs. In narrower gaps those were 1.3%, 7% and 27%, the last mostly in a few cases. Cross-sections typically moved under twofold, but at worst by over 10⁵ (in Ge). By the later, fuller set of those repeats, about one in nine distances between the minima, and one in seven Huang–Rhys factors, moved by 10% or more. Searching 26 crossings in all coordinates changed their barriers by about 20% of their mean, and lowered 5 by over 0.1 eV. In a small cell, VASP's HSE06 repeated 172 sums of the two relaxation energies to 0.3% of their mean in the wider gaps, and to 0.5% in the narrower. In one more it ended in another electronic state, and was 55% higher. A barrier that rests on an extended curve is rough. Searching 61 defects again, with three times the random moves, found a lower state at 7 of their 183 stable charges (4%).", "definitions": "Q is the mass-weighted distance along the straight line from the higher charge's minimum (x = 0) to the lower's (x = 1). A charge's relaxation energy is its energy at the other's structure above its own minimum. Its phonon energy is from the cell's curvature along Q about that minimum, and its Huang–Rhys factor counts the phonons in its relaxation. A barrier on the curves is the least classical energy at which the two states meet, with the carrier at its band's edge. Tunnelling or a crossing off the line can make a real activation energy far lower, and a repulsive centre's field adds to it. Marcus's is (released − λ)²/4λ, for the mean relaxation energy λ, where the two are within twofold. A capture is inverted if it releases more than the final charge's relaxation energy. Light's energies are vertical ones, between the level and that band's edge. They're given where they lie in the gap and both charges keep the carrier on the defect, and don't show that it glows. A width is at half height, for a Gaussian. It takes one vibration along the line for all those in the cell, and so is narrower than they would give wherever soft and stiff ones both take part. A cross-section is for direct capture by many phonons alone, into one final structure, and is the coefficient over √(3kT/m), with the density-of-states mass. It leaves out capture through excited or hydrogen-like states, other vibrations, Auger capture and light, so a real one can be far larger. The carrier is taken to be in its band, though many oxides trap holes by themselves. A host's atom between the sites, with an empty site beside it, has sometimes just swung aside by about 1 Å, with its bonds whole. A small v is a vacancy.", "notes_with_values_in_HSE06_unless_they_name_another_method": ["Some of these results are doubtful; see the notes after them."], "band_gap_eV": {"HSE06": 8.11, "DD-r²SCAN": 10.15, "HISS": 9.45, "r²SCAN": 7.15}, "level_above_valence_band_eV": {"HSE06": 3.05, "DD-r²SCAN": 4.11, "HISS": 3.76, "r²SCAN": 2.18}, "distance_between_the_minima_u½Å": {"HSE06": 1.89, "DD-r²SCAN": 1.88, "HISS": 1.9, "r²SCAN": 1.86}, "longest_move_of_an_atom_Å": {"HSE06": 0.2, "DD-r²SCAN": 0.2, "HISS": 0.2, "r²SCAN": 0.2}, "part_of_each_relaxation_energy_from_ions_beyond_the_cell_eV": 0.39, "states": [{"charge": 3, "net_spin_μB": 0, "structure_in_HSE06": "One F lies on a 4-fold site of O, with 4 Al at 1.88 to 2.23 Å. A 4-fold site of O is empty, 2.84 Å from the F.", "relaxation_energy_eV": {"HSE06": 1.57, "DD-r²SCAN": 1.66, "HISS": 1.68, "r²SCAN": 1.53}, "phonon_energy_meV": {"HSE06": 53, "DD-r²SCAN": 55, "HISS": 55, "r²SCAN": 53}, "Huang_Rhys_factor": {"HSE06": 26.0, "DD-r²SCAN": 27.0, "HISS": 27.0, "r²SCAN": 25.0}}, {"charge": 2, "net_spin_μB": 1, "structure_in_HSE06": "One F lies on a 4-fold site of O, with 4 Al at 1.92 to 2.19 Å. A 4-fold site of O is empty, 2.87 Å from the F.", "relaxation_energy_eV": {"HSE06": 1.58, "DD-r²SCAN": 1.65, "HISS": 1.66, "r²SCAN": 1.56}, "phonon_energy_meV": {"HSE06": 54, "DD-r²SCAN": 55, "HISS": 55, "r²SCAN": 53}, "Huang_Rhys_factor": {"HSE06": 26.0, "DD-r²SCAN": 26.0, "HISS": 27.0, "r²SCAN": 25.0}}], "electron_capture": {"reaction": "F_O–v_O(+3) + e⁻ → F_O–v_O(+2)", "centre": "attractive", "energy_released_eV": {"HSE06": 5.07, "DD-r²SCAN": 6.04, "HISS": 5.69, "r²SCAN": 4.97}, "barrier_rests_on_an_extended_curve_in": "DD-r²SCAN and HISS", "barrier_on_the_curves_eV": {"DD-r²SCAN": "over 2.5", "HISS": "over 2.5"}, "Marcus's_barrier_eV": {"HSE06": 1.93, "DD-r²SCAN": "over 2.5", "HISS": 2.41, "r²SCAN": 1.9}, "emitted_light_eV": {"HSE06": 3.48, "DD-r²SCAN": 4.4, "HISS": 4.03, "r²SCAN": 3.41}, "its_width_at_0_K_eV": {"HSE06": 0.76, "DD-r²SCAN": 0.78, "HISS": 0.78, "r²SCAN": 0.75}, "absorbed_light_that_frees_the_carrier_eV": {"HSE06": 6.64, "DD-r²SCAN": 7.7, "HISS": 7.37, "r²SCAN": 6.5}, "doubts_on_the_cross_section": "In HSE06 the capture releases over three times its relaxation energy, where one vibration gives far too little, and other routes usually take over. An attractive centre often captures much faster through its hydrogen-like states.", "direct_multiphonon_cross_section_at_300_K_cm²": {"HSE06": "under 1e-24", "DD-r²SCAN": "under 1e-24", "HISS": "under 1e-24", "r²SCAN": "under 1e-24"}, "in_HSE06": {"coupling_eV_per_u½Å": 0.14, "coupling_taken_at": "F_O–v_O(+2)", "Sommerfeld_factor_at_300_K": 30.0}}, "hole_capture": {"reaction": "F_O–v_O(+2) + h⁺ → F_O–v_O(+3)", "centre": "repulsive", "energy_released_eV": {"HSE06": 3.05, "DD-r²SCAN": 4.11, "HISS": 3.76, "r²SCAN": 2.18}, "barrier_on_the_curves_eV": {"r²SCAN": 0.08}, "Marcus's_barrier_eV": {"HSE06": 0.34, "DD-r²SCAN": 0.91, "HISS": 0.65, "r²SCAN": 0.07}, "emitted_light_eV": {"HSE06": 1.47, "DD-r²SCAN": 2.45, "HISS": 2.08, "r²SCAN": 0.65}, "its_width_at_0_K_eV": {"HSE06": 0.75, "DD-r²SCAN": 0.78, "HISS": 0.79}, "absorbed_light_that_frees_the_carrier_eV": {"HSE06": 4.63, "DD-r²SCAN": 5.75, "HISS": 5.42, "r²SCAN": 3.74}, "doubts_on_the_cross_section": "The coupling along the line is very weak, as it is where symmetry forbids it, so other vibrations, or a band just past the edge, may carry the capture. A point charge overstates the repulsion of so heavy or weakly screened a carrier.", "direct_multiphonon_cross_section_at_300_K_cm²": {"HSE06": "under 1e-24", "DD-r²SCAN": "under 1e-24", "HISS": "under 1e-24", "r²SCAN": 1.3e-24}, "in_HSE06": {"coupling_eV_per_u½Å": 0.0003, "coupling_taken_at": "F_O–v_O(+3)", "Sommerfeld_factor_at_300_K": 5.9e-06}}, "agreement_between_methods": {"the_level_lies": {"in the gap's lower half": "HSE06, DD-r²SCAN, HISS and r²SCAN"}, "the_lower_barrier_on_the_curves_is": {"the hole's": "HSE06, DD-r²SCAN, HISS and r²SCAN"}, "the_electron's_capture_is": {"inverted": "HSE06, DD-r²SCAN, HISS and r²SCAN"}, "the_hole's_capture_is": {"inverted": "HSE06, DD-r²SCAN, HISS and r²SCAN"}, "range_of_λ_among_the_hybrids_as_percent_of_its_mean": 6}, "atoms_in_HSE06": {"orbital_that_takes_the_carrier": "By Löwdin's projections at x = 0.5 and one k-point, which can make like atoms differ, it has 24% on Al1 (mostly p), 18% on Al3 (mostly p), 10% on Al5 (mostly p) and 9% on Al4 (mostly p), and 2% on the half of the atoms that is furthest from the defect.", "bonds_and_near_distances_that_change_most_Å_from_+3_to_+2": ["Al1–Al3 3.799 → 3.468", "Al4–Al1 3.939 → 3.679", "Al5–Al3 3.954 → 3.727", "Al1–O6 1.758 → 1.860", "O7–Al3 1.780 → 1.871", "Al8–O3 2.128 → 2.054", "O1–Al10 1.984 → 1.925", "O5–Al9 2.113 → 2.058", "O4–Al11 2.079 → 2.024"], "shortest_distances_between_a_vacancy's_neighbours_Å": ["Al–Al 2.90 → 2.79 (2.65 in the perfect crystal)", "Al–Al 3.04 → 2.85 (2.79 in the perfect crystal)", "Al–Al 3.11 → 2.95 (2.79 in the perfect crystal)", "Al–Al 3.80 → 3.47 (3.22 in the perfect crystal)", "Al–Al 3.94 → 3.68 (3.50 in the perfect crystal)", "Al–Al 3.95 → 3.73 (3.50 in the perfect crystal)"], "columns": "atom | place at x = 0, in Å from the defect's middle | move to x = 1, in Å | moments at x = 0 and 1, in μB | Bader charges likewise", "nearest_atoms": ["F1 | 1.24 -0.70 0.01 | 0.04 0.01 -0.01 | 0.00 0.01 | -0.95 -0.95", "Al1 | -0.29 -0.90 1.08 | -0.09 0.14 -0.11 | 0.00 0.22 | 2.57 2.16", "Al2 | 2.12 -2.18 -0.94 | 0.00 0.01 0.00 | 0.00 0.00 | 2.59 2.59", "Al3 | -0.17 2.27 -1.01 | -0.08 -0.13 0.09 | 0.00 0.18 | 2.56 2.40", "Al4 | -2.83 0.71 -1.47 | 0.05 -0.01 0.06 | 0.00 0.10 | 2.57 2.55", "Al5 | -2.85 0.70 1.44 | 0.05 0.01 -0.05 | 0.00 0.11 | 2.57 2.54", "Al6 | 2.12 0.78 1.38 | -0.01 0.00 0.01 | 0.00 0.01 | 2.59 2.59", "Al7 | 2.13 0.76 -1.42 | -0.01 0.00 0.01 | 0.00 0.01 | 2.58 2.59", "O1 | -3.32 -0.50 0.01 | -0.05 -0.03 -0.01 | 0.00 0.03 | -1.72 -1.76", "O2 | -3.33 1.90 -0.03 | -0.04 0.02 0.01 | 0.00 0.03 | -1.72 -1.75", "O3 | 0.39 0.55 2.04 | 0.02 0.02 0.06 | 0.00 0.03 | -1.71 -1.73", "O4 | -1.93 2.12 2.08 | -0.02 0.03 0.04 | 0.00 0.02 | -1.72 -1.73", "O5 | 0.41 0.80 -2.08 | 0.02 -0.01 -0.04 | 0.00 0.03 | -1.72 -1.73", "O6 | 0.41 -2.02 2.23 | -0.02 0.07 -0.06 | 0.00 0.00 | -1.73 -1.72", "O7 | 0.43 3.40 -2.24 | -0.01 -0.06 0.05 | 0.00 0.00 | -1.73 -1.73", "Al8 | -0.32 -0.69 3.62 | 0.00 0.01 -0.06 | 0.00 0.00 | 2.58 2.59", "Al9 | -0.32 2.09 -3.59 | 0.00 -0.01 0.05 | 0.00 0.00 | 2.58 2.59", "Al10 | -5.11 -0.68 0.84 | 0.01 0.00 0.00 | 0.00 0.00 | 2.59 2.59", "Al11 | -2.70 3.44 3.48 | 0.00 0.00 0.00 | 0.00 0.00 | 2.59 2.59"]}, "curves_in_HSE06": {"columns": "x | Q in u½Å | the cell's energy in eV above its own minimum, of F_O–v_O(+3) | of F_O–v_O(+2). Brackets mark a point that the curve leaves out, as one charge's electrons are changing their state there or before it, and a dash one that wasn't obtained.", "points": ["-1.46 | -2.76 | 2.603 | (6.643)", "-1.08 | -2.03 | 1.402 | 4.898", "-0.71 | -1.33 | 0.602 | 3.379", "-0.34 | -0.65 | 0.142 | 2.124", "0.00 | 0.00 | 0.000 | 1.189", "0.25 | 0.47 | 0.075 | 0.673", "0.50 | 0.94 | 0.297 | 0.301", "0.75 | 1.42 | 0.665 | 0.076", "1.00 | 1.89 | 1.177 | 0.000", "1.34 | 2.53 | 2.095 | 0.142", "1.70 | 3.20 | 3.319 | 0.602", "2.06 | 3.89 | 4.794 | 1.401", "2.44 | 4.61 | (6.489) | 2.598"]}, "host_crystal": {"primitive_cell_Å": ["-4.7596 0.0000 0.0000", "2.3798 -4.1219 0.0000", "-2.3798 1.3740 4.3321"], "supercell_matrix": [[-2, -3, -1], [0, 2, -1], [3, 0, -1]], "nearest_image_Å": 12.7, "means_over_directions_in_r²SCAN": {"optical_permittivity": 3.1, "static_permittivity": 10.1, "mean_longitudinal_optical_phonon_meV": 108}, "masses_of_one_band_and_valley_in_HSE06": {"electron": {"density_of_states": 0.38, "harmonic_mean": 0.38}, "hole": {"density_of_states": 2.1, "harmonic_mean": 0.9}}}, "notes_on_the_results": {"notes_with_values_in_HSE06_unless_they_name_another_method": ["This F_O–v_O(+3) lies 0.21 eV above the lowest that was found at that charge, and so is metastable. The level between the two charges' lowest states is at 3.25 eV from the valence band's edge.", "In the search for starts this pair at +3 and +2 lay above its separated parts at every Fermi level, so there it isn't bound, and would last only while they can't move."]}, "run_times": ["HSE06 relaxation and search for lower electronic states in our DFT code, 4 runs (189 atoms): 21 to 25 s each on one H100.", "HSE06 in our DFT code: both charges' relaxations, the points of both curves, and the searches for lower electronic states (189 atoms): 136 s on one H100.", "HSE06 relaxation of the perfect supercell, and band edges in the primitive cell, in our DFT code (190 atoms): 22 s on one H200.", "HSE06 electron–phonon couplings with the band edges in our DFT code (189 atoms): 101 s on one H100.", "DD-r²SCAN in our DFT code: both charges' relaxations, the points of both curves, and the searches for lower electronic states (189 atoms): 186 s on one H100.", "DD-r²SCAN relaxation of the perfect supercell, and band edges in the primitive cell, in our DFT code (190 atoms): 15 s on one H100.", "HISS in our DFT code: both charges' relaxations, the points of both curves, and the searches for lower electronic states (189 atoms): 172 s on one H100.", "HISS relaxation of the perfect supercell, and band edges in the primitive cell, in our DFT code (190 atoms): 28 s on one H200.", "r²SCAN in our DFT code: both charges' relaxations, the points of both curves, and the searches for lower electronic states (189 atoms): 708 s on 32 vCPUs (AMD EPYC 9755).", "r²SCAN relaxation of the perfect supercell, and band edges in the primitive cell, in our DFT code (190 atoms): 20 s on 32 vCPUs (Intel Xeon)."]}